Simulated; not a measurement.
{"formula": "Mg3MnTa2N6", "space_group": "C2/m", "property": "magnetic moments under pressure", "method": {"name": "r²SCAN, from cells of slightly less and more volume with the shape and atoms relaxed, at 0 K", "program": "dft", "known_error": "In our tests of r²SCAN on three strongly magnetic metals, the net moment's fall with pressure was within 12% of the measured one in two of them, but three times too small in YFe₂, and in 29 crystals whose d ln m/d ln V was 1 or more, another meta-GGA found no magnetic order in half, and typically differed by a factor of two in the rest."}, "notes": ["The values leave out spin–orbit coupling.", "The remaining notes are on the crystal's structure and ground state.", "r²SCAN can give a metal moments that are too large, or that the real one lacks, and can choose the wrong order."], "caution": "Some of these results are doubtful; see the notes after them.", "values": {"log_moment_slope_with_log_volume": null, "hydrostatic_bulk_modulus_GPa": null}, "structure": {"cell": {"a": 13.575, "b": 3.082, "c": 6.204, "beta": 103.25}, "sites": [["Mg", "2a", 0, 0, 0], ["Mg", "4i", 0.3367, 0, 0.6673], ["Mn", "2c", 0, 0, 0.5], ["Ta", "4i", 0.3432, 0, 0.1752], ["N", "4i", 0.1709, 0, 0.6029], ["N", "4i", 0.1695, 0, 0.0685], ["N", "4i", 0.5078, 0, 0.7578]], "relaxed_in": "r²SCAN", "starting_structure": "a calculated one from the Alexandria database"}, "ground_state": {"method": "r²SCAN", "program": "dft", "energy_above_hull_meV_per_atom": 45, "magnetic_order": "antiferromagnetic"}, "notes_on_the_results": {"notes": ["Under pressure the cell's shape doesn't follow smoothly, so the numbers that follow may be far off, and don't count as results. With 2% less and more volume (steps of 0.02 in ln V), and the shape and atoms relaxed, in the same magnetic order, the pressure changes by +3.39 and −3.23 GPa, which is a bulk modulus of 165 GPa. Each 1% of volume changes a by 0.36%, b by 0.27% and c by 0.34%, and the angles too. The integral of the spin density's size, which is 0.40 μB per atom, changes by −1.58% when squeezed and by +0.76% when stretched. Those make no single slope, as where the spin state changes. The squeezed side alone gives a d ln m/d ln V of 0.79 and the stretched side 0.38, and neither counts as a result.", "The remaining notes are on the crystal's structure and ground state.", "In its magnetic order, a distortion shifts atoms by up to 0.03 Å, which is averaged out in the structure that is given.", "The ground state's bands, in r²SCAN, touch or overlap only slightly, and that functional can close a real gap."]}, "run_times": {"this_property": ["r²SCAN relaxation in a fixed cell, 11 runs (24 atoms, 378 k-points, spin-polarised): from 99 s (7 steps) to 5.6 min (5 steps) on 16 vCPUs, summing to 42 min."]}}